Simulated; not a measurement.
{"property": "hyperfine couplings of a paramagnetic defect, as ESR and ENDOR would see them", "host": "monoclinic HfO₂", "formula": "HfO2", "defect": "Ba on a site of Hf next to Zr on a site of Hf", "symbol": "Ba_Hf–Zr_Hf", "charge": -1, "spin_S": "1/2", "method": "Every coupling is calculated by DFT, and not measured, in the plane-wave PAW program VASP 6.6.1 (a patched build), with the tensors as in Szász, Hornos, Marsman and Gali (Phys. Rev. B 88, 075202). Each is under its method's name: the screened hybrid HSE06; DD-PBE0, an unscreened hybrid with a share of 1/ε∞ = 0.22 of exact exchange (with ε∞ from r²SCAN in our DFT code); the meta-GGA r²SCAN; or the GGA PBEsol. With less exact exchange a trapped carrier tends to spread further. The cell has 144 sites, on r²SCAN's lattice from our DFT code, with the Γ point alone, a cutoff of 400 eV and the PAW files Ba_sv, Hf_sv, O and Zr_sv_GW. The starting structure and the spin came from an earlier search over sites, shapes and spins, in r²SCAN and HSE06 in our DFT code. HSE06 relaxed it at that spin, aiming at forces under 0.05 eV/Å. Each method was then made self-consistent at that one structure and spin, from HSE06's orbitals. The contact term includes VASP's perturbative term for the core's polarisation at O, which VASP finds with a GGA's potential in every method. It leaves out the frozen core's polarisation at Ba, Hf and Zr. No quadrupole coupling is given for Hf, as the field gradient there depends too much on the PAW file or on spin–orbit coupling. The calculation is scalar-relativistic, with no spin–orbit coupling, and so has no g shift and no orbital term. It has no vibrations either. Nuclear spins, moments and abundances are from EasySpin's table, after Stone (IAEA INDC(NDS)-0658 and 0650).", "lab_check": "For nuclei other than transition-metal guests' own, the method passed its check against 73 measured couplings of 45 centres: HSE06's median error in a coupling's size was 7%, with 65 within 30%. DD-PBE0's was 7%, r²SCAN's 10% and PBEsol's 19%. HSE06's median error in 16 measured quadrupole couplings' sizes was 8%, and 58 of 71 centres had the point group of their source's model. Signs weren't checked, and many of the measured values were read from abstracts or from others' tables. Another 8 measured centres have no finished calculation.", "known_error": "In tests in HSE06 on a few centres, the largest coupling of the atom with the most spin changed by up to 7% in a cell twice as large (5 centres, in SiC, AlN, Si₃N₄ and HfO₂), by up to 3% with a higher cutoff and finer grids (9 centres), and by under 1% when relaxed further (10). In the first two of those tests, weaker couplings changed by up to 11% and 6%. All of those were at the Γ point. For five more centres in smaller cells of InGaZnO₄, In₂O₃ and ZnO, three of them at a mean-value point, the higher cutoff and finer grids changed none by over 4%. In narrower gaps the spin reaches further, and the errors are larger: for Se⁺ in Si, in PBEsol, 512 sites on a mesh changed the nearest Si's coupling by about 20%, and a weaker one by over a factor of two. Each PAW file was tested on a few small radicals or free ions, against all-electron X2C in PySCF in the same functional, with the coupling's operator by our own code. Each isotope below has VASP's error in a for the worst test with s-like spin, and for the worst with pure p or d spin, whose a comes from polarisation alone, where there was such a test. Those errors are percentages of the all-electron HSE06 value, and a positive one lies on the side away from zero. With p or d spin, much of r²SCAN's and PBEsol's difference from HSE06 in a is this error in the core's treatment, so b and the atoms' spins compare the functionals more fairly. The field gradients weren't tested in that way. Quadrupole couplings of B, Zn, Ga, Ge and In may be somewhat off. Searching 61 defects again, with three times the random moves, found a lower state at 7 of their 183 stable charges (4%).", "definitions": "Couplings are for H = S·A·I, with the state's whole spin S, and include the sign of the isotope's magnetic moment. The isotropic part a is the contact term. The axial part b is half of the dipolar principal value of largest size, so an axial tensor has a + 2b along its axis and a − b across it. At g = 2, 28.0 MHz splits a line by 1 mT. Vzz is the electric field gradient's principal value of largest size, and η is |Vxx − Vyy|/|Vzz|. In the methods other than HSE06, b and Vzz are from the principal values whose axes lie nearest to HSE06's. An atom's spin is the net spin, in electrons, of all the space that is nearer to it than to any other atom, so a vacancy's is shared among its neighbours. The parts by angular momentum are those within its PAW sphere, which misses much of a diffuse orbital and can take in some of a neighbour's. Places are in Å from the defect's middle. They and the axes are in the Cartesian frame of the primitive cell below. A small v is a vacancy.", "notes": ["In the search this charge was never the lowest, at any Fermi level in the gap, so it would be seen only out of equilibrium, as after light or irradiation.", "A small a of Zr is rough, and wasn't used in finding the point group. The couplings were calculated with VASP's fine grid doubled. "], "structure_in_HSE06": {"in_words": "One Ba lies 0.39 Å from a 7-fold site of Hf, with 8 O at 2.38 to 3.28 Å. One Zr lies on a 7-fold site of Hf, with 7 O at 1.93 to 2.28 Å. Those two atoms are 3.93 Å apart.", "atoms_as_element_x_y_z_spin": ["Ba -1.32 -1.45 0.17 0.02", "Zr 1.32 1.45 -0.17 0.00", "O -0.42 0.67 -0.46 0.00", "O 0.19 3.02 0.54 0.00", "O 2.92 2.54 -1.15 0.00", "O 0.64 2.06 -2.16 0.00", "O 1.98 -0.02 1.31 0.00", "O 2.39 -0.19 -1.35 0.00", "O 2.47 2.49 1.51 0.00", "O -2.47 -2.90 -1.37 0.00", "O 0.88 -2.37 0.74 0.44", "O -0.75 -0.54 2.47 0.00", "O -2.86 -2.94 1.55 0.00", "O -2.80 -0.07 -1.50 0.00", "O -3.25 -0.02 1.37 0.00", "O 2.68 -2.64 1.65 0.52"]}, "spin_on_all_atoms_by_element": {"HSE06": {"Ba": 0.02, "Hf": -0.03, "O": 1.01, "Zr": 0.0}, "DD-PBE0": {"Ba": 0.02, "Hf": -0.03, "O": 1.0, "Zr": 0.0}, "r²SCAN": {"Ba": 0.03, "Hf": -0.02, "O": 1.0, "Zr": 0.0}, "PBEsol": {"Ba": 0.03, "Hf": -0.01, "O": 0.99, "Zr": 0.0}}, "isotopes": {"¹³⁷Ba": {"I": "3/2", "γ/2π_MHz/T": 4.763, "Q_barn": 0.245, "natural_abundance_percent": 11.232, "tests_on_radicals": {"with s-like spin": {"all_electron_a_in_HSE06_MHz": 1901, "VASP's_error_percent": {"HSE06": 4, "r²SCAN": -5, "PBEsol": 5}}, "VASP's_error_in_b_in_HSE06_percent": 4}}, "⁹¹Zr": {"I": "5/2", "γ/2π_MHz/T": -3.975, "Q_barn": -0.176, "natural_abundance_percent": 11.22, "tests_on_radicals": {"with pure d spin": {"all_electron_a_in_HSE06_MHz": 241, "VASP's_error_percent": {"HSE06": 16, "r²SCAN": 58}}, "with s-like spin": {"all_electron_a_in_HSE06_MHz": -255, "VASP's_error_percent": {"HSE06": -12, "r²SCAN": -9, "PBEsol": -10}}, "VASP's_error_in_b_in_HSE06_percent": 0}}, "¹⁷O": {"I": "5/2", "γ/2π_MHz/T": -5.774, "Q_barn": -0.0256, "natural_abundance_percent": 0.038, "tests_on_radicals": {"with s-like spin": {"all_electron_a_in_HSE06_MHz": -275, "VASP's_error_percent": {"HSE06": 3, "r²SCAN": 15, "PBEsol": 6}}, "with pure p spin": {"all_electron_a_in_HSE06_MHz": -58.8, "VASP's_error_percent": {"HSE06": 5, "r²SCAN": 69, "PBEsol": 19}}, "VASP's_error_in_b_in_HSE06_percent": 2}}, "¹⁷⁷Hf": {"I": "7/2", "γ/2π_MHz/T": 1.728, "Q_barn": 3.37, "natural_abundance_percent": 18.6, "tests_on_radicals": {"with pure d spin": "none", "with s-like spin": {"all_electron_a_in_HSE06_MHz": 511, "VASP's_error_percent": {"HSE06": 10, "r²SCAN": 10, "PBEsol": 12}}, "VASP's_error_in_b_in_HSE06_percent": -7}}}, "about_the_shells": "No symmetry was imposed on the runs. The approximate point group has those of the crystal's operations that keep the nearby atoms within 0.07 Å (0.2 Å in a flexible network, if its bonds match), and the main spins and their couplings within 15%, in HSE06 or on a mesh if one was run. Spins and tensors are averaged over it, since the supercell and its k-point often have less symmetry than the defect. Where they split like nuclei by more than that, the group found is too low. A shell is the nuclei of one element that lie about as far from the defect's middle and whose principal values match within about 5% of the largest, by symmetry or by chance. Its values are their mean, and its place, neighbours and axis are those of one of them. Only the defect's own atoms, those with the most spin and the most strongly coupled are given, and none that lies nearly as close to the defect's image in the next cell. The values are for one frozen structure, whose spin can be gathered on fewer atoms than ESR finds. A real centre that hops or tunnels between like distortions shows their average, and one on another of the host's sites may differ.", "approximate_point_group": "C1", "shells": [{"nucleus": "¹³⁷Ba", "count": 1, "role": "the defect's own", "place_Å": "-1.32 -1.45 0.17", "from_the_nearest_atom_with_the_most_spin_Å": 4.43, "neighbours": "8 O at 2.38 to 3.28 Å", "spin_on_each_atom": {"HSE06": 0.023, "DD-PBE0": 0.023, "r²SCAN": 0.025, "PBEsol": 0.028}, "spin_in_its_sphere_in_HSE06": {"s": 0.002, "p": 0.016, "d": 0.008}, "isotropic_a_MHz": {"HSE06": 88.4, "DD-PBE0": 88.5, "r²SCAN": 96.0, "PBEsol": 80.4}, "axial_b_MHz": {"HSE06": 28.4, "DD-PBE0": 28.8, "r²SCAN": 30.8, "PBEsol": 34.0}, "principal_values_in_HSE06_MHz": [145, 60.2, 59.8], "axis_of_b_in_HSE06": "0.87 -0.42 0.24", "quadrupole_coupling_eQVzz/h_MHz": {"HSE06": -118, "DD-PBE0": -118, "r²SCAN": -120, "PBEsol": -117}, "η_in_HSE06": 0.73}, {"nucleus": "⁹¹Zr", "count": 1, "role": "the defect's own", "place_Å": "1.32 1.45 -0.17", "from_the_nearest_atom_with_the_most_spin_Å": 4.68, "neighbours": "7 O at 1.93 to 2.28 Å", "spin_on_each_atom": {"HSE06": 0.0, "DD-PBE0": 0.0, "r²SCAN": 0.0, "PBEsol": 0.0}, "isotropic_a_MHz": {"HSE06": 0.14, "DD-PBE0": 0.14, "r²SCAN": 0.16, "PBEsol": 0.34}, "axial_b_MHz": {"HSE06": -0.08, "DD-PBE0": -0.08, "r²SCAN": -0.08, "PBEsol": -0.08}, "principal_values_in_HSE06_MHz": [0.24, 0.2, -0.02], "axis_of_b_in_HSE06": "-0.03 0.97 -0.25", "quadrupole_coupling_eQVzz/h_MHz": {"HSE06": 40.4, "DD-PBE0": 40.3, "r²SCAN": 39.2, "PBEsol": 40.1}, "η_in_HSE06": 0.52}, {"nucleus": "¹⁷O", "count": 1, "role": "the one with the most spin in HSE06", "place_Å": "2.68 -2.64 1.65", "neighbours": "1 O at 2.04 Å and 4 Hf at 2.12 to 2.74 Å", "spin_on_each_atom": {"HSE06": 0.519, "DD-PBE0": 0.515, "r²SCAN": 0.499, "PBEsol": 0.466}, "spin_in_its_sphere_in_HSE06": {"s": 0.014, "p": 0.448}, "isotropic_a_MHz": {"HSE06": -85.8, "DD-PBE0": -82.2, "r²SCAN": -110, "PBEsol": -63.2}, "core's_part_of_a_in_HSE06_MHz": 73.4, "axial_b_MHz": {"HSE06": -85.4, "DD-PBE0": -84.7, "r²SCAN": -82.3, "PBEsol": -74.4}, "principal_values_in_HSE06_MHz": [-257, -1.19, 0.46], "axis_of_b_in_HSE06": "0.87 0.07 0.49", "quadrupole_coupling_eQVzz/h_MHz": {"HSE06": -7.48, "DD-PBE0": -7.4, "r²SCAN": -6.98, "PBEsol": -6.2}, "η_in_HSE06": 0.12}, {"nucleus": "¹⁷O", "count": 1, "place_Å": "0.88 -2.37 0.74", "from_the_nearest_atom_with_the_most_spin_Å": 2.04, "neighbours": "2 Hf at 2.00 to 2.07 Å, 1 O at 2.04 Å and 1 Ba at 2.45 Å", "spin_on_each_atom": {"HSE06": 0.437, "DD-PBE0": 0.435, "r²SCAN": 0.425, "PBEsol": 0.403}, "spin_in_its_sphere_in_HSE06": {"s": 0.011, "p": 0.384}, "isotropic_a_MHz": {"HSE06": -65.7, "DD-PBE0": -62.4, "r²SCAN": -84.5, "PBEsol": -45.6}, "core's_part_of_a_in_HSE06_MHz": 63.4, "axial_b_MHz": {"HSE06": -73.9, "DD-PBE0": -73.5, "r²SCAN": -71.9, "PBEsol": -65.6}, "principal_values_in_HSE06_MHz": [-214, 9.09, 7.35], "axis_of_b_in_HSE06": "0.91 -0.19 0.38", "quadrupole_coupling_eQVzz/h_MHz": {"HSE06": -6.55, "DD-PBE0": -6.51, "r²SCAN": -6.14, "PBEsol": -5.68}, "η_in_HSE06": 0.36}, {"nucleus": "¹⁷⁷Hf", "count": 1, "place_Å": "0.92 -1.59 2.65", "from_the_nearest_atom_with_the_most_spin_Å": 2.29, "neighbours": "7 O at 1.98 to 2.31 Å", "spin_on_each_atom": {"HSE06": -0.013, "DD-PBE0": -0.012, "r²SCAN": -0.011, "PBEsol": -0.009}, "spin_in_its_sphere_in_HSE06": {"s": -0.001, "p": -0.001, "d": -0.012}, "isotropic_a_MHz": {"HSE06": -20.0, "DD-PBE0": -19.3, "r²SCAN": -18.4, "PBEsol": -15.0}, "axial_b_MHz": {"HSE06": -0.64, "DD-PBE0": -0.62, "r²SCAN": -0.59, "PBEsol": -0.42}, "principal_values_in_HSE06_MHz": [-21.3, -19.8, -18.9], "axis_of_b_in_HSE06": "-0.50 0.70 0.51"}, {"nucleus": "¹⁷⁷Hf", "count": 1, "place_Å": "1.35 -3.99 -0.32", "from_the_nearest_atom_with_the_most_spin_Å": 2.74, "neighbours": "7 O at 2.00 to 2.74 Å", "spin_on_each_atom": {"HSE06": -0.011, "DD-PBE0": -0.01, "r²SCAN": -0.009, "PBEsol": -0.006}, "spin_in_its_sphere_in_HSE06": {"p": -0.001, "d": -0.009}, "isotropic_a_MHz": {"HSE06": -15.5, "DD-PBE0": -15.0, "r²SCAN": -14.7, "PBEsol": -12.1}, "axial_b_MHz": {"HSE06": 0.34, "DD-PBE0": 0.31, "r²SCAN": 0.29, "PBEsol": 0.03}, "principal_values_in_HSE06_MHz": [-16.0, -15.7, -14.8], "axis_of_b_in_HSE06": "0.41 0.75 -0.53"}, {"nucleus": "¹⁷O", "count": 1, "place_Å": "4.82 -3.13 3.17", "from_the_nearest_atom_with_the_most_spin_Å": 2.66, "neighbours": "3 Hf at 2.05 to 2.12 Å", "spin_on_each_atom": {"HSE06": 0.022, "DD-PBE0": 0.023, "r²SCAN": 0.028, "PBEsol": 0.034}, "spin_in_its_sphere_in_HSE06": {"s": 0.001, "p": 0.019}, "isotropic_a_MHz": {"HSE06": -5.99, "DD-PBE0": -5.85, "r²SCAN": -7.62, "PBEsol": -4.75}, "core's_part_of_a_in_HSE06_MHz": 3.15, "axial_b_MHz": {"HSE06": -4.01, "DD-PBE0": -4.11, "r²SCAN": -4.89, "PBEsol": -5.52}, "principal_values_in_HSE06_MHz": [-14.0, -2.05, -1.92], "axis_of_b_in_HSE06": "0.73 -0.41 0.54", "quadrupole_coupling_eQVzz/h_MHz": {"HSE06": -0.72, "DD-PBE0": -0.68, "r²SCAN": -0.54, "PBEsol": -0.46}, "η_in_HSE06": 0.82}, {"nucleus": "¹⁷⁷Hf", "count": 1, "place_Å": "3.49 -1.19 0.28", "from_the_nearest_atom_with_the_most_spin_Å": 2.16, "neighbours": "7 O at 2.04 to 2.21 Å", "spin_on_each_atom": {"HSE06": -0.007, "DD-PBE0": -0.006, "r²SCAN": -0.006, "PBEsol": -0.005}, "spin_in_its_sphere_in_HSE06": {"p": -0.001, "d": -0.006}, "isotropic_a_MHz": {"HSE06": -9.49, "DD-PBE0": -9.24, "r²SCAN": -9.67, "PBEsol": -8.51}, "axial_b_MHz": {"HSE06": -0.5, "DD-PBE0": -0.48, "r²SCAN": -0.52, "PBEsol": -0.4}, "principal_values_in_HSE06_MHz": [-10.5, -9.15, -8.82], "axis_of_b_in_HSE06": "0.46 0.72 -0.52"}], "agreement_between_methods": {"about": "Each is against HSE06. The overlap is 1 − Σ|s − s′|/Σ(|s| + |s′|) over all atoms, and is 1 where their spins are the same. The counts and the mean are over the shells above that have a principal value of 5 MHz or more in HSE06, and the mean is of the changes' sizes, in the principal value whose axis lies nearest to that of HSE06's largest. DD-PBE0 has nearly HSE06's share of exact exchange in this host, so their agreement is little test.", "DD-PBE0": {"overlap_of_the_atoms'_spins": 0.99, "shells_with_the_same_sign_of_a": "7 of 7", "same_strongest_shell": true, "mean_change_in_the_largest_principal_value_percent": 2}, "r²SCAN": {"overlap_of_the_atoms'_spins": 0.97, "shells_with_the_same_sign_of_a": "7 of 7", "same_strongest_shell": true, "mean_change_in_the_largest_principal_value_percent": 9}, "PBEsol": {"overlap_of_the_atoms'_spins": 0.92, "shells_with_the_same_sign_of_a": "7 of 7", "same_strongest_shell": true, "mean_change_in_the_largest_principal_value_percent": 15}}, "host_crystal": {"space_group": "P2_1/c", "primitive_cell_Å": ["5.1136 0.0000 -0.0068", "0.0000 5.1816 0.0000", "-0.8647 0.0000 5.2237"], "supercell_matrix": [[-1, 2, -1], [1, 2, 1], [2, -1, -1]], "nearest_image_Å": 12.4}, "run_times": ["a rough start in PBEsol or PBEsol+U, an HSE06 relaxation, and the couplings in HSE06 and then in the three other methods, in VASP (144 atoms): 18,671 s on 16 vCPUs (Intel Xeon)."]}